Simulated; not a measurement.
{"formula": "Pd9AuTe2", "space_group": "P4/mmm", "property": "Mössbauer parameters", "of": {"nucleus": "197Au"}, "method": {"name": "r²SCAN", "program": "dft", "known_error": "Those of linear gold(I) were 11 to 38% too small, and those of square-planar gold(III) up to 1.9 mm/s off, most of all where the measured one is near zero."}, "notes": ["Spin–orbit coupling is left out, which can move the gradients at and beside Au and Te. In our tests it moved some heavy elements' by next to nothing, and Bi's in Bi₂Se₃ by over half."], "values": {"sites": {"Au": {"isomer_shift_mm_per_s": null, "quadrupole_splitting_mm_per_s": 0.62, "Vzz_1e21_V_per_m2": 5.8, "asymmetry": 0, "Vzz_axis": "along c"}}}, "structure": {"cell": {"a": 4.042, "c": 11.963}, "sites": [["Pd", "1a", 0, 0, 0], ["Pd", "2e", 0, 0.5, 0.5], ["Pd", "2g", 0, 0, 0.3386], ["Pd", "4i", 0, 0.5, 0.1647], ["Au", "1c", 0.5, 0.5, 0], ["Te", "2h", 0.5, 0.5, 0.3189]], "relaxed_in": "r²SCAN", "starting_structure": "a calculated one from the Alexandria database"}, "ground_state": {"method": "r²SCAN", "program": "dft", "energy_above_hull_meV_per_atom": 45, "magnetic_order": "none"}, "notes_on_the_results": {"notes": ["The parameters are for atoms at rest. Velocities are for the γ ray of 77.3 keV. The splitting has the sign of eQVzz, for the ground level's tabulated quadrupole moment Q of +547 mb (Stone, IAEA, INDC(NDS)-0833, 2021).", "At Au the isomer shift comes out as +1.41 mm/s.", "At Au, a coarser mesh of k-points changes the quadrupole splitting by 0.04 mm/s.", "By Löwdin's projections in the DFT code, Au's d orbitals hold 9.71 electrons, and dxy + dx²−y² − (dxz + dyz)/2 − dz² is +0.01, with z along the axis of Vzz. These counts move charge from anions to cations, so they compare only between sites with like neighbours, and to about 0.03 electron. A positive imbalance makes Vzz more positive, but uneven p orbitals, which aren't counted, often outweigh it.", "The isomer shift is against a source in Pt, from the density at the nucleus by a straight line that is fitted to the measured shifts of 12 sites. It misses those by nearly a fifth of their range, so the shift isn't given as a value."]}, "run_times": {"this_property": ["r²SCAN single point with electric field gradients (12 atoms, 968 k-points): 68 s on 4 vCPUs (Intel Xeon).", "r²SCAN single point with electric field gradients on a coarser k-mesh as a check (12 atoms, 432 k-points): 51 s on 4 vCPUs (Intel Xeon).", "r²SCAN single point (12 atoms, 432 k-points): 55 s on 4 vCPUs (Intel Xeon).", "Together these used 12 vCPU-minutes."]}}